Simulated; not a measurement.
{"fragment": "SiHI2", "formula": "SiHI2", "covered_by": "Br*, 10 in the cell, or 7.4 a nm²", "face": "Mo₃Si(110)", "about": "Part of a network of reactions for the thermal atomic layer deposition of Mo3Si on itself. The slab was cut from the crystal at rev-vdW-DF2's lattice (a = 4.891 Å), and is 6.7 Å thick, with its lowest 44% of atoms held and Si outermost. In rev-vdW-DF2 it had the lowest surface energy of 15 endings of 5 low-index faces that aren't polar, each in its smallest cell, at chemical potentials midway between those of the film's equilibria with its two neighbouring solids. In rev-vdW-DF2's tests of this slab with Cl, CO and an adatom, a finer k-mesh than the energies' moved an energy of adsorption by up to 0.008 eV (0.5%), a wider cell (where the site was the same) by 0.005 eV (0.3%), and more held layers by 0.05 eV (3.1%), where the percentages are of those energies' mean size.", "method": "Plane-wave PAW DFT in our DFT code. rev-vdW-DF2 made the structures and vibrations, from starts that learned potentials proposed, and r²SCAN+rVV10, optB88-vdW and RPBE are single points on those structures. optB88-vdW is close kin to rev-vdW-DF2, so their agreement shows little. RPBE has no dispersion, so it binds large fragments too weakly, to the slab and to each other. A star marks what is adsorbed. Energies are electronic, with no zero-point energy unless they say so. PET-MAD ran with D3 dispersion. The slab is Mo48Si24, with its lowest 32 atoms held, in a cell of 1.35 nm² by 25 Å, with a dipole correction. Its k-mesh is 2×2 shifted for structures and 3×3 shifted for energies, which are extrapolated from a Gaussian smearing of 0.2 eV. Each energy had a search for lower electronic states. rev-vdW-DF2's also tested for a magnet, and the other methods have spin only where it found one. In a bond or a structure the slab's atoms are marked (s) and the layer's (l), and z is from the slab's highest atom under the layer alone. Atoms count as bonded within 1.22 times the sum of their covalent radii plus 0.1 Å, and hollows of different stacking aren't told apart. Wavenumbers are with the slab held still, so by the reduced mass the stretch of a bond to one of its atoms is too low, by up to about half where that atom is much the lighter. The layer is held still too, so the stretch of a heavy atom's bond to one of its light atoms can be several times too low. The layer's copies are spectators, and whatever the equation names is added to them. Every structure has that same count, which stay whole on the slab but are arranged anew, and its energy is taken against the layer alone, as its own search arranged it, which needn't be the lowest way. What is added can squeeze the spectators into the rest of a small cell, which can cost more than on a wide face at this coverage. Only a metal atom that is added, bare or in a complex, may bond to spectators, and not if one of its ligands is their like. Any other bond to one counts as another species, and so as another step. Whether such a layer would form, or last at a process's temperature, isn't tested here.", "the_layer_alone_in_rev-vdW-DF2": {"copies_by_their_bonds": {"Br to 1 Mo and 1 Si": 6, "Br to 1 Mo": 2, "Br to 1 Si": 2}}, "known_errors": ["Against 9 binding energies of H, O and small molecules on Ru, Rh and Ir, derived from measurements, the mean absolute error was 0.33 eV (29% of the mean size) in rev-vdW-DF2, 0.49 (43%) in r²SCAN+rVV10, 0.33 (29%) in optB88-vdW and 0.29 (25%) in RPBE. In rev-vdW-DF2, all of them were too strong. RPBE's error is mostly that of NH₃ and two alkanes, which it binds too weakly or not at all. In rev-vdW-DF2, 7 differences between them of over 0.2 eV (0.61 on average) were 25% off, and 100% had the right sign. So rev-vdW-DF2 missed our pass mark (0.2 eV and 25%, with differences under 50% off and 85% right in sign). Trends between faces are barely tested. No measured case had a halogen, a precursor or a large ligand, or was on Mo or a compound.", "That check is of clean faces. Among spectators only two values were checked, water's binding among O on Ru and CO's barrier to burning among O on Rh (with 0.44 of a layer, against the measured 0.5), and the mean absolute error was 0.18 eV (20% of the mean size) in rev-vdW-DF2, 0.33 (37%) in r²SCAN+rVV10, 0.18 (21%) in optB88-vdW and 0.27 (30%) in RPBE. These are too few for a pass.", "A lower arrangement may exist. A fragment that is no step's reactant has seldom had such a start.", "Of 161 random states and tops on covered faces, a search twice as long from another seed found one lower by over 0.1 eV for 29 (18%), by 1.12 eV at most, and only a higher one for 25. It found one for 1 of the 2 that had none.", "In 14 random cases with no spin in the narrower cells, VASP's r²SCAN+rVV10 gave the saddles' heights over their two ends within 0.008 eV of this program's on average (1.0% of their mean size), and 0.04 eV at worst."], "search": "The learned potential PET-MAD relaxed 64 starts, and then 32 changes to the lowest. Some were set aside, as it bonded to a spectator (19 starts); a spectator rose out of contact with the slab (14 starts). Another learned potential relaxed the lowest again. DFT relaxed 5 of the proposed structures.", "reaction": "2 HI(g) + SiH4(g) → SiHI2* + 2.5 H2(g)", "its_energy_eV": {"covered": {"rev-vdW-DF2": -0.95, "r²SCAN+rVV10": -0.92, "optB88-vdW": -0.92, "RPBE": 0.88, "range": "1.83 eV, 199% of their mean size (0.03 eV without RPBE)", "signs": "differ, but only by RPBE's"}, "clean": {"rev-vdW-DF2": -3.33, "r²SCAN+rVV10": -3.3, "optB88-vdW": -3.33, "RPBE": -2.11}}, "rise_from_the_clean_face_eV": {"rev-vdW-DF2": 2.38, "r²SCAN+rVV10": 2.39, "optB88-vdW": 2.4, "RPBE": 2.98, "range": "0.60 eV, 24% of their mean size (0.02 eV without RPBE)", "signs": "agree"}, "in_rev-vdW-DF2": {"bonded": "I to 1 Si; Si to 1 Mo", "bonded_on_the_clean_face": "I to 1 Mo (×2); Si to 1 Mo", "bonds_to_the_slab_Å": {"I1–Si(s)": [2.77], "Si2–Mo(s)": [2.6]}, "own_bonds_Å": {"I1–Si2": 2.58, "Si2–H3": 1.5, "Si2–I4": 2.52}, "bader_charge_e": -0.13, "bader_charges_e": {"I1": -0.29, "Si2": 1.21, "H3": -0.62, "I4": -0.42}, "work_function_eV": {"the_layer_alone": 5.41, "with_it": 5.46}, "wavenumbers_cm-1": "33 51 60 73 84 105 194 283 338 647 712 2110", "to_the_nearest_spectators_Å": ["H3–Br(l) 2.79", "I1–Br(l) 3.24", "I4–Br(l) 3.57"], "structure_Å": "I1 0.00 0.00 2.67; Si2 -2.06 1.28 1.79; H3 -1.50 2.66 1.91; I4 -3.32 1.22 3.97; Si(s) -0.08 -0.27 -0.08; Mo(s) -2.41 0.71 -0.72; Br(l) -1.53 5.45 1.75; Br(l) 2.15 -2.26 1.81; Br(l) -5.57 -0.37 1.69"}, "doubts": ["Some of these results are doubtful; see the notes after them."], "notes_on_the_results": {"doubts": ["In rev-vdW-DF2 1 of 5 starts of SiHI2* didn't stay as they were. The lowest of those bonded to a spectator, or changed or pushed off one, 0.55 eV below the given state, which may be short-lived.", "In rev-vdW-DF2 1 of 5 starts of SiHI2* on the clean face didn't stay as they were. The lowest of those became SiI2* + H*, 0.47 eV above the given state, which may be short-lived."]}, "run_times": ["a search for a fragment's layers with the learned potential PET-MAD (92 atoms): 2,892 s on 16 vCPUs (AMD EPYC).", "anneals by molecular dynamics, and relaxations with a learned potential, and not DFT (82 atoms): 86 s on one shared H100.", "relaxations with a learned potential, and not DFT, 2 runs (82 to 86 atoms): 2 s each on one shared H100.", "rev-vdW-DF2 relaxation of a slab in our DFT code, 10 runs (82 to 86 atoms): 75 to 228 s each on 16 vCPUs (AMD EPYC, Intel Xeon).", "rev-vdW-DF2 single point on a slab in our DFT code, with a search for lower electronic states, 4 runs (82 to 86 atoms): 21 to 367 s each on 16 vCPUs (AMD EPYC).", "a search for a fragment's poses with the learned potential PET-MAD (76 atoms): 358 s on 16 vCPUs (AMD EPYC).", "a search for a fragment's poses among spectators with the learned potential PET-MAD (86 atoms): 337 s on 16 vCPUs (Intel Xeon).", "r²SCAN+rVV10 single point on a slab in our DFT code, with a search for lower electronic states, 2 runs (82 to 86 atoms): 125 to 146 s each on 16 vCPUs (AMD EPYC).", "optB88-vdW single point on a slab in our DFT code, with a search for lower electronic states, 2 runs (82 to 86 atoms): 44 to 46 s each on 16 vCPUs (AMD EPYC).", "RPBE single point on a slab in our DFT code, with a search for lower electronic states, 2 runs (82 to 86 atoms): 43 to 86 s each on 16 vCPUs (AMD EPYC, Intel Xeon).", "rev-vdW-DF2 force constants of an adsorbate by finite differences in our DFT code (86 atoms): 313 s on 16 vCPUs (AMD EPYC)."]}